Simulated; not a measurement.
{"formula": "Sr2MgAu2Zn", "space_group": "Ibam", "property": "Mössbauer parameters", "of": {"nucleus": "197Au"}, "method": {"name": "r²SCAN", "program": "dft", "known_error": "Those of linear gold(I) were 11 to 38% too small, and those of square-planar gold(III) up to 1.9 mm/s off, most of all where the measured one is near zero."}, "notes": ["Spin–orbit coupling is left out, which can move the gradients at and beside Au. In our tests it moved some heavy elements' by next to nothing, and Bi's in Bi₂Se₃ by over half.", "The line was fitted to shifts from −1.47 to +2.45 mm/s, so one outside that range may be further off."], "structure": {"cell": {"a": 6.265, "b": 15.256, "c": 6.416}, "sites": [["Sr", "8j", 0.245, 0.3295, 0], ["Mg", "4a", 0, 0, 0.25], ["Au", "8j", 0.2442, 0.6039, 0], ["Zn", "4b", 0.5, 0, 0.25]], "relaxed_in": "r²SCAN", "starting_structure": "a calculated one from the Alexandria database"}, "values": {"sites": {"Au": {"isomer_shift_mm_per_s": null, "quadrupole_splitting_mm_per_s": 0.67, "Vzz_1e21_V_per_m2": 6.24, "asymmetry": 0.34, "Vzz_axis": "at 68° to its shortest bond (to Zn)"}}}, "ground_state": {"method": "r²SCAN", "program": "dft", "energy_above_hull_meV_per_atom": 30, "magnetic_order": "none"}, "notes_on_the_results": {"notes": ["The parameters are for atoms at rest. Velocities are for the γ ray of 77.3 keV. The splitting has the sign of eQVzz, for the ground level's tabulated quadrupole moment Q of +547 mb (Stone, IAEA, INDC(NDS)-0833, 2021).", "At Au the isomer shift comes out as +6.07 mm/s.", "At Au, a coarser mesh of k-points changes the quadrupole splitting by 0.12 mm/s.", "By Löwdin's projections in the DFT code, Au's d orbitals hold 9.74 electrons, and dxy + dx²−y² − (dxz + dyz)/2 − dz² is 0.00, with z along the axis of Vzz. These counts move charge from anions to cations, so they compare only between sites with like neighbours, and to about 0.03 electron. A positive imbalance makes Vzz more positive, but uneven p orbitals, which aren't counted, often outweigh it.", "The isomer shift is against a source in Pt, from the density at the nucleus by a straight line that is fitted to the measured shifts of 12 sites. It misses those by nearly a fifth of their range, so the shift isn't given as a value."]}, "run_times": {"this_property": ["r²SCAN single point with electric field gradients (12 atoms, 600 k-points): 1.8 min on 4 vCPUs (Intel Xeon).", "r²SCAN single point with electric field gradients on a coarser k-mesh as a check (12 atoms, 288 k-points): 77 s on 4 vCPUs (Intel Xeon).", "r²SCAN single point (12 atoms, 288 k-points): 16 s on 16 vCPUs (AMD EPYC).", "Together these used 16 vCPU-minutes."]}}